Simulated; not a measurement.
{"formula": "Zn2MoO4(SeO3)", "space_group": "P2_1", "property": "the gap and the moments in a hybrid functional", "method": {"name": "a hybrid functional, starting from the crystal as relaxed in r²SCAN", "program": "dft", "settings": {"hybrid": "r2SCANh"}, "run_in": "r²SCANh", "as_run": ["The DFT code calculated the crystal as relaxed in r²SCAN, with no atom moved, in r²SCANh, which has 10% exact exchange at every range, with the rest of exchange and correlation from r²SCAN."], "in_general": "Bands and any moments are made self-consistent in the hybrid from the ground state's magnetic order, with atoms held and without spin–orbit coupling. The less a crystal screens, the more exact exchange it needs. In our tests against 125 nonmagnetic solids' measured gaps, HSE06 was mostly nearer where PBE0 gave under 5 eV, which averaged 0.5 too wide. PBE0 was nearer above. Beyond 6.5 eV both fell short. The DFT code gives the levels and the moments, and our own scripts find the band edges among them."}, "notes": ["The DFT code calculated the crystal as relaxed in r²SCAN, with no atom moved, in r²SCANh, which has 10% exact exchange at every range, with the rest of exchange and correlation from r²SCAN."], "values": {"band_gap_by_r²SCANh_in_eV": 5.05}, "structure": {"cell": {"a": 5.146, "b": 8.321, "c": 7.228, "beta": 98.66}, "sites": [["Zn", "2a", 0.0345, 0, 0.2726], ["Zn", "2a", 0.4394, 0.1767, 0.9853], ["Mo", "2a", 0.4272, 0.665, 0.4836], ["Se", "2a", 0.0391, 0.8783, 0.8854], ["O", "2a", 0.1664, 0.3426, 0.9512], ["O", "2a", 0.2043, 0.6993, 0.8799], ["O", "2a", 0.2206, 0.514, 0.5517], ["O", "2a", 0.2522, 0.846, 0.4498], ["O", "2a", 0.2594, 0.9773, 0.0489], ["O", "2a", 0.2946, 0.1869, 0.338], ["O", "2a", 0.478, 0.109, 0.7327]], "relaxed_in": "r²SCAN", "starting_structure": "a measured one from the Crystallography Open Database"}, "notes_on_the_results": {"notes": ["Band gap (r²SCANh): 5.05 eV, direct, at Γ. The valence bands are as high at a point near k = (0.01, 0.17, −0.05), to within 0.01 eV. r²SCAN's own gap is 4.16 eV, and direct. Here k is in the reciprocal axes of the conventional cell."]}, "run_times": {"this_calculation": ["r²SCANh single point with band energies (22 atoms, 20 k-points, bands at 7 k-points): 39 s on 16 vCPUs (AMD EPYC)."]}}